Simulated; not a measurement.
{"material": "amorphous Ge₉Se₉₁", "nominal_atomic_percent": {"Ge": 9.0, "Se": 91.0}, "how_its_cells_were_made": "A learned potential (a NEP) cooled 6 melts of about 100 atoms (starting temperature 1200 K) at 0.7 K/ps, under 0.3 GPa, and another, PET-MAD, annealed them. VASP, in r²SCAN+rVV10 without spin, then relaxed each glass's atoms and volume at 0 K. The melts were cooled under a load, which was chosen to bring six trial glasses near their measured densities. So fast a quench leaves more disorder than a real glass has, and the composition may really crystallise or unmix.", "cell": "Number 4 of 6. One cell's values scatter about the glass's.", "atoms_in_the_cell": {"Ge": 9, "Se": 91}, "structure": {"method": "A learned potential's quench, last relaxed in r²SCAN+rVV10 by our DFT code.", "cubic_cell_side_angstrom": 14.599, "positions_angstrom": {"Ge": [[0.83, 11.9, 14.47], [6.71, 2.48, 13.85], [11.64, 6.84, 4.56], [11.49, 4.52, 11.12], [4.56, 1.69, 1.43], [9.05, 6.2, 11.94], [7.3, 8.91, 2.31], [13.81, 2.48, 10.68], [3.18, 2.89, 4.64]], "Se": [[4.7, 10.04, 4.39], [1.45, 1.72, 5.87], [3.04, 8.85, 13.19], [5.33, 7.43, 7.56], [1.0, 1.87, 12.11], [11.51, 5.85, 2.43], [8.34, 13.52, 11.94], [0.41, 5.7, 6.99], [3.09, 10.39, 7.13], [13.38, 11.52, 7.25], [14.17, 5.54, 13.74], [9.62, 8.74, 1.72], [14.01, 0.97, 8.86], [0.92, 1.15, 2.61], [6.39, 12.47, 9.32], [11.83, 2.33, 11.99], [14.3, 9.68, 8.41], [9.43, 13.51, 0.89], [13.31, 8.47, 4.99], [10.66, 10.65, 2.7], [13.66, 4.79, 2.62], [3.15, 12.45, 14.27], [6.99, 9.7, 4.55], [0.55, 7.02, 5.04], [6.0, 10.26, 0.82], [6.63, 5.72, 8.49], [10.69, 10.67, 12.14], [2.36, 6.41, 8.16], [1.96, 7.32, 10.25], [11.63, 6.84, 7.86], [9.54, 7.76, 7.38], [0.28, 10.78, 1.93], [7.76, 8.08, 11.3], [9.98, 11.33, 8.61], [4.22, 4.24, 6.28], [9.11, 1.77, 3.27], [8.54, 14.13, 3.92], [7.2, 14.21, 5.83], [3.68, 11.0, 12.47], [4.96, 7.56, 13.66], [2.33, 1.9, 8.09], [10.47, 9.54, 10.08], [4.85, 1.4, 3.77], [11.32, 1.41, 2.68], [4.55, 12.3, 3.57], [4.38, 13.67, 8.98], [6.19, 0.39, 0.26], [2.39, 0.87, 0.78], [11.35, 12.03, 0.98], [6.51, 9.41, 7.81], [13.47, 4.67, 9.82], [13.65, 3.72, 0.54], [12.11, 0.43, 5.97], [8.9, 3.37, 14.29], [5.68, 5.97, 4.0], [13.2, 9.26, 13.89], [4.64, 2.26, 7.5], [5.71, 6.93, 11.51], [6.54, 2.47, 11.47], [11.37, 6.54, 12.37], [0.38, 13.7, 3.62], [1.72, 10.55, 9.14], [3.39, 6.3, 3.65], [1.75, 13.37, 5.54], [11.95, 12.57, 8.77], [2.45, 5.19, 11.4], [14.58, 8.6, 1.05], [2.47, 4.26, 2.81], [3.95, 14.28, 11.22], [9.72, 8.18, 4.99], [8.52, 11.36, 12.72], [6.38, 12.2, 2.11], [9.81, 0.06, 13.55], [13.98, 13.81, 14.33], [1.93, 5.68, 13.6], [0.0, 14.31, 12.11], [9.27, 4.51, 10.29], [11.72, 5.13, 6.23], [0.22, 10.45, 12.64], [4.24, 1.99, 11.36], [6.79, 6.58, 2.05], [5.74, 10.3, 9.92], [11.84, 1.66, 7.9], [8.54, 14.32, 7.74], [5.08, 3.79, 0.41], [7.4, 2.86, 6.31], [1.65, 10.89, 5.4], [8.08, 5.55, 14.01], [8.1, 5.09, 6.74], [9.06, 2.06, 7.82], [12.68, 2.19, 4.44]]}}, "density": {"method": "The volume that VASP's r²SCAN+rVV10 gave after the learned potential's quench.", "known_error": "It was about 4% under the measured density in 32 chalcogenide glasses and films.", "g_per_cm3": 4.18}, "thermal_conductivity": {"method": "Calculated by the harmonic theory of Allen and Feldman, in r²SCAN+rVV10 without spin, by our plane-wave PAW DFT code. That relaxed the cell's atoms again at its volume, to 0.003 eV/Å, and found its force constants by perturbation theory, at 300 eV and Γ. They were interpolated to 4×4×4 wavevectors, with the long-ranged forces of the Born charges. A mode's diffusivity sums its couplings to the others by the heat flux, and we gave that sum's delta function a Gaussian's standard deviation of 0.36 meV, which is four spacings of the lower half of the modes. The modes have Bose–Einstein statistics, and the structure is frozen at every temperature. Anharmonicity, the long free paths of sound waves, any electrons' heat and a film's interfaces are left out.", "known_error": "It usually reads low, and it failed its check on changes. For about 35 chalcogenide glasses and films at room temperature, it gave a median of about 0.75 of the measured value, and 0.6 to 1.15 for eight in ten. Most bulk selenides read about 0.7, as did Ge₂Sb₂Te₅, the best-measured film, while one laboratory's films and two Te-rich glasses mostly read high. It followed the changes among bulk Ge–Ga–Se glasses, but among like tellurides it did worse than assuming none. Other temperatures are unchecked, and many such glasses soften or crystallise below 600 K.", "at_300_k_w_per_m_k": 0.133, "along_x_y_and_z_at_300_k_w_per_m_k": [0.141, 0.132, 0.126], "by_temperature_w_per_m_k": {"100 K": 0.123, "150 K": 0.129, "200 K": 0.131, "250 K": 0.132, "300 K": 0.133, "400 K": 0.134, "500 K": 0.134, "600 K": 0.134}}, "dielectric_response": {"method": "Perturbation theory in r²SCAN+rVV10 by our DFT code, on one shifted k-point, with the ions' part from the harmonic modes at Γ. One soft mode can dominate that part in a cell.", "known_error": "These weren't checked against measurements, and defect levels in a quenched cell's gap can inflate them. In 99 chalcogenide cells the electronic constant was a median 6% above that of a method in VASP, and the static one 9%. In this cell, the program warned that the k-points may be too few for this response.", "electronic_dielectric_constant": 7.21, "static_dielectric_constant": 9.29, "mean_born_charges_e": {"Ge": 2.4, "Se": -0.24}}, "run_times": ["r²SCAN+rVV10 relaxation, perturbation theory with a field and Allen–Feldman sums in our DFT code (100 atoms): 1,362 s on 16 vCPUs (AMD EPYC)."]}